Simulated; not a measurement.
{"what": "The passage of one Ir atom through monolayer 1H-NbS₂ with two S vacancies, one in each face and as close as they can be.", "series": ["Metals through monolayer 1H-NbS₂ with two S vacancies, one in each face and as close as they can be (the metal changes)", "Ir through openings in monolayer 1H-NbS₂ (the opening changes)", "Ir through sheets with two chalcogen vacancies, one in each face and as close as they can be (the sheet changes)"], "method": "Plane-wave PAW DFT in our DFT code, with a smooth cutoff about 570 eV, Gaussian smearing of 0.1 eV, a dipole correction and a search for lower electronic states at each minimum and top. Structures, and every value that names no other method, are from rev-vdW-DF2 on a shifted 2×2 k-mesh, at its own lattice constant. The values of r²SCAN+rVV10, RPBE are single points at those structures, and not their own minima or saddles. RPBE has no dispersion. In our tests r²SCAN+rVV10 made cells of this sheet magnetic with no guest, which is probably false and makes that method's values noisy. Each value under energies includes the change that rev-vdW-DF2 gave on a shifted 4×4 k-mesh. The periodic cell is neutral, with one guest, and the sheet free-standing, with no substrate, metal film or field. Energies are static, with no zero-point or thermal terms, and with collinear spin and no spin–orbit coupling.", "search": "The learned potential PET-MAD-S 1.6 proposed the structures: it dropped the atom on up to ten spots of each face (or of one, where they're alike) and put it at 16 random places in the sheet, all within 2.5 Å of the defect's middle, and relaxed 13 ways through, of which 3 had their minima relaxed in DFT. The minima and tops given here were then relaxed in rev-vdW-DF2, with every atom free and the cell fixed, the tops by a climbing elastic band. The atom was also dropped into the widest channel, and straight over the potential's best landing, in rev-vdW-DF2 itself. The path is the lowest over all those hops, which may be joined through copies by symmetry. Hops that looked far lower than the highest weren't climbed. No path was tried on which the atom stays behind in place of one of the sheet's, so a lower route may exist.", "lab_check": "The barriers are unchecked, as we found no measured one for a metal's passage through a known opening. Against related measurements, mostly on supported sheets or bulk crystals, r²SCAN+rVV10 missed two of our marks. Taking a top under the free atom's energy plus 0.3 eV as passable, it gave 4 of 5 reported outcomes (3 of them inferred with DFT's help), but not the only one that was blocked, Au at bilayer silica. For K on graphene it gave a binding 46% (0.46 eV) stronger, and a height just over 7% lower, than those on graphite, against marks of 25% and 7%. It met our marks on 6 bond lengths in graphene's holes (1.2% off on average; 4 are EXAFS fits of N-doped carbon powders) and on adatoms' sites and magnetism (5 of 6 right, but not Co's site).", "known_errors": "The search can miss a lower path or minimum. A second one, with other random starts and twice the effort, moved 5 of 58 random cases' barriers by over 0.1 eV: one down by 0.4 eV (53%), and four up by 8 to 14%. Another learned potential led DFT to a barrier over 0.1 eV lower in 2 of 27 (by 4 to 5%), and to such a deeper minimum in 1 of 28 (by 7% of its binding). Cells about twice as large moved 10 barriers by 0.05 eV on average (1.5% of their mean, but 45% of the smallest), and their binding energies by up to 7%, though the cases that depend most on the k-mesh weren't among them. In 4 cases VASP, on the same structures, differed by up to 0.02 eV in the barrier (at most 8%) and up to 0.13 eV in the binding energy (29% of that one).", "definitions": "A minimum counts if the guest has pulled none of the sheet's atoms from its place and lies within 3.3 Å of the defect's axis, or else only where no other was found. A landing is the lowest such one that an atom dropped from that side relaxed into, which can lie within the sheet, or at which the proposed paths stopped at over 2.1 Å from the middle on that side, if the way from there has the same top. A barrier is the path's top over that landing, so it leaves out the energy to get away again afterwards. The binding energy is the free atom's and the empty sheet's, less that of the deepest minimum that counts, which needn't lie on the path. A height is over the sheet's middle plane, as that lies about the atom. The solid metal is fcc Ir.", "empty_sheet": {"cell": "Nb16S30", "unstrained_lattice_constant_A": 3.332, "faces_are_alike": true, "widest_straight_channel_radius_to_the_nuclei_A": 1.89, "cell_moment_muB": {"rev-vdW-DF2": 0.0, "r²SCAN+rVV10": 1.86, "RPBE": 0.6}, "work_function_of_the_upper_face_eV": 6.1, "about": "This is the lowest form that was found from starts near the plain cut. One whose atoms have hopped to other sites could be lower.", "largest_move_as_the_opening_relaxed_A": 0.08}, "free_atom_moment_muB": {"rev-vdW-DF2": 3.0, "r²SCAN+rVV10": 3.0, "RPBE": 3.0}, "outcome": "In rev-vdW-DF2 the opening holds the atom 2.2 eV more tightly than the perfect sheet does, so getting away costs more than passing.", "energies": {"barrier_from_above_eV": {"rev-vdW-DF2": 1.53, "r²SCAN+rVV10": 1.6, "RPBE": 1.7}, "binding_energy_eV": {"rev-vdW-DF2": 8.17, "r²SCAN+rVV10": 7.97, "RPBE": 6.89}, "top_over_the_free_atom_eV": {"rev-vdW-DF2": -6.64, "r²SCAN+rVV10": -6.37, "RPBE": -5.19}, "deepest_minimum_over_the_solid_metal_eV": {"rev-vdW-DF2": -0.46}, "top_over_the_solid_metal_eV": {"rev-vdW-DF2": 1.08}, "deepest_minimum_over_an_adatom_on_the_perfect_sheet_eV": {"rev-vdW-DF2": -2.25, "r²SCAN+rVV10": -2.7, "RPBE": -2.18}, "top_over_an_adatom_on_the_perfect_sheet_eV": {"rev-vdW-DF2": -0.72, "r²SCAN+rVV10": -1.09, "RPBE": -0.48}}, "agreement": {"barrier_from_above": "The 3 functionals span 0.17 eV (11% of rev-vdW-DF2's value), and agree on the sign.", "binding_energy": "The 3 functionals span 1.28 eV (16% of rev-vdW-DF2's value), and agree on the sign.", "top_over_the_free_atom": "The 3 functionals span 1.45 eV (22% of rev-vdW-DF2's value), and agree on the sign."}, "rates": {"about": "log₁₀ of the passages a second of an atom at the upper landing, by Arrhenius's law with an assumed, and not calculated, attempt frequency of 10¹³ per second. It leaves out getting away on the far side, and the atom's leaving by easier ways.", "at_100_C": {"rev-vdW-DF2": -7.7, "r²SCAN+rVV10": -8.6, "RPBE": -10.0, "spread_in_decades": 2.3}, "at_400_C": {"rev-vdW-DF2": 1.5, "r²SCAN+rVV10": 1.0, "RPBE": 0.3, "spread_in_decades": 1.3}}, "landing_from_above": {"height_A": 1.2, "nearest_neighbours_A": {"Nb": [2.44, 2.45, 2.45]}, "guest_hirshfeld_moment_muB": 0.0, "guest_bader_charge_e": -0.82, "largest_move_of_a_sheet_atom_A": 0.24, "cell_moment_muB": {"rev-vdW-DF2": 0.0, "r²SCAN+rVV10": 1.07, "RPBE": 0.68}, "work_function_of_the_upper_face_eV": 6.0}, "top_of_the_path": {"height_A": -0.0, "nearest_neighbours_A": {"Nb": [2.37, 2.37, 2.37]}, "guest_hirshfeld_moment_muB": 0.0, "guest_bader_charge_e": -0.88, "largest_move_of_a_sheet_atom_A": 0.49, "cell_moment_muB": {"rev-vdW-DF2": 0.0, "r²SCAN+rVV10": 3.4, "RPBE": 1.69}, "about_the_moments": "On the finer k-mesh rev-vdW-DF2 gives the cell 0.86 μB, so these moments, and the splitting of any levels, come partly from the coarser one.", "work_function_of_the_upper_face_eV": 6.09, "energy_of_bending_the_sheet_alone_eV": 0.95}, "path": {"about": "From above to below, in rev-vdW-DF2, without the finer mesh. Energies count from the landing from above, and the images' include the smearing's entropy.", "steps": [{"minimum_eV": 0.0, "height_A": 1.2, "nearest_neighbours_A": {"Nb": [2.44, 2.45, 2.45]}}, {"hop": "climbed", "top_eV": 1.53, "images_height_A": [1.2, 1.06, 0.78, 0.43, -0.0, -0.4, -0.75, -1.07, -1.2], "images_eV": [0.0, 0.07, 0.48, 1.16, 1.53, 1.2, 0.56, 0.06, 0.0], "images_cell_moment_muB": [0, 0, 0, 0, 0, 0, 0, 0, 0]}, {"minimum_eV": 0.0, "height_A": -1.2, "nearest_neighbours_A": {"Nb": [2.44, 2.45, 2.45]}}], "crosses_this_far_from_the_axis_A": 0.0}, "structures": {"about": "Cartesian positions in Å, from rev-vdW-DF2, of the guest and of 24 of the sheet's atoms about its way.", "cell": [[13.329, 0.0, 0.0], [-6.664, 11.543, 0.0], [0.0, 0.0, 17.0]], "empty": ["Nb -1.64 0.95 0.00", "Nb -3.34 3.89 0.00", "S -1.66 2.81 1.55", "S -1.66 2.81 -1.55", "Nb 1.71 -4.84 0.00", "Nb 0.00 -1.89 0.00", "S 1.60 -2.84 1.55", "S 1.60 -2.84 -1.55", "Nb 1.64 0.94 0.00", "S 3.26 0.03 1.55", "S 3.26 0.03 -1.55", "Nb -0.01 3.82 0.00", "S 1.65 2.81 1.55", "S 1.65 2.81 -1.55", "Nb 3.32 -1.92 0.00", "Nb 5.05 0.94 0.00", "Nb 3.34 3.89 0.00", "Nb -5.04 0.94 0.00", "S -3.26 0.03 1.55", "S -3.26 0.03 -1.55", "Nb -1.69 -4.84 0.00", "Nb -3.31 -1.91 0.00", "S -1.61 -2.84 1.55", "S -1.61 -2.84 -1.55"], "landing_from_above": ["Ir 0.00 -0.02 1.19", "Nb -1.83 1.06 -0.02", "Nb -3.38 3.85 -0.02", "S -1.69 2.89 1.58", "S -1.63 2.90 -1.59", "Nb 1.65 -4.84 -0.02", "Nb 0.00 -2.13 -0.05", "S 1.66 -2.90 1.57", "S 1.70 -2.87 -1.60", "Nb 1.83 1.06 -0.01", "S 3.35 0.01 1.58", "S 3.32 -0.03 -1.58", "Nb 0.00 3.86 0.03", "S 1.69 2.89 1.59", "S 1.63 2.89 -1.58", "Nb 3.34 -1.93 0.03", "Nb 5.03 0.99 -0.01", "Nb 3.36 3.85 -0.01", "Nb -5.03 0.99 -0.02", "S -3.35 0.01 1.58", "S -3.33 -0.03 -1.59", "Nb -1.64 -4.83 -0.02", "Nb -3.33 -1.93 0.03", "S -1.66 -2.90 1.57", "S -1.70 -2.87 -1.61"], "top_of_the_path": ["Ir -0.01 0.01 0.00", "Nb -2.07 1.19 0.00", "Nb -3.39 3.92 0.00", "S -1.69 2.96 1.62", "S -1.69 2.96 -1.62", "Nb 1.71 -4.87 0.00", "Nb 0.01 -2.36 0.00", "S 1.71 -2.93 1.62", "S 1.71 -2.93 -1.62", "Nb 2.05 1.17 0.00", "S 3.40 -0.02 1.62", "S 3.40 -0.02 -1.62", "Nb 0.00 3.86 0.00", "S 1.68 2.94 1.61", "S 1.68 2.94 -1.61", "Nb 3.35 -1.93 0.00", "Nb 5.07 0.96 0.00", "Nb 3.38 3.89 0.00", "Nb -5.08 0.97 0.00", "S -3.40 -0.02 1.62", "S -3.40 -0.02 -1.62", "Nb -1.68 -4.87 0.00", "Nb -3.35 -1.93 0.00", "S -1.71 -2.92 1.61", "S -1.71 -2.92 -1.62"]}, "run_times": ["relaxation with rev-vdW-DF2 in our DFT code (3 atoms): 11 s on 8 vCPUs (AMD EPYC).", "starting structures, relaxed by the learned potential PET-MAD-S 1.6 (46 atoms): 42 s on 4 vCPUs (AMD EPYC).", "rev-vdW-DF2 relaxations in our DFT code, with searches for lower electronic states, 23 runs (46 to 47 atoms): 75 to 691 s each on 16 vCPUs (AMD EPYC, Intel Xeon).", "a search for resting places and paths, by the learned potential PET-MAD-S 1.6 (47 atoms): 638 s on 8 vCPUs (AMD EPYC).", "rev-vdW-DF2 climbing elastic band in our DFT code, with a search for lower electronic states at its top, 3 runs (47 atoms): 669 to 1,023 s each on 16 vCPUs (AMD EPYC).", "single points in our DFT code, with searches for lower electronic states, by rev-vdW-DF2, r²SCAN+rVV10, RPBE, 4 runs (1 to 47 atoms): 171 to 2,541 s each on 16 vCPUs (AMD EPYC).", "single points in our DFT code, with searches for lower electronic states, by rev-vdW-DF2 (46 atoms): 216 s on 16 vCPUs (AMD EPYC).", "rev-vdW-DF2 relaxation of the solid metal in our DFT code (1 atoms): 10 s on 8 vCPUs (AMD EPYC)."]}